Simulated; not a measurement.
{"material": "amorphous Si₉₅Sr₅ oxynitride with 48% N", "nominal_atomic_percent": {"N": 29.34, "O": 31.79, "Si": 36.93, "Sr": 1.94}, "how_its_cells_were_made": "The learned potential PET-MAD-S 1.6 cooled 6 melts of about 102 atoms (starting temperature 3700 to 4200 K) at 81 to 92 K/ps, with its pressure corrected to DFT's, to 45% of their starting temperature, and then to 300 K in a few ps. VASP, in r²SCAN+rVV10 without spin, then relaxed each glass's atoms and volume at 0 K. Springs kept the hot anions from pairing. So fast a quench leaves more disorder than a real glass has, and the composition may really crystallise or unmix.", "cell": "Number 4 of 6. One cell's values scatter about the glass's.", "atoms_in_the_cell": {"N": 30, "O": 33, "Si": 38, "Sr": 2}, "structure": {"method": "A learned potential's quench, last relaxed in r²SCAN+rVV10 by our DFT code.", "cubic_cell_side_angstrom": 11.067, "positions_angstrom": {"N": [[8.4, 1.83, 0.34], [8.49, 4.49, 10.15], [9.04, 8.62, 6.22], [1.2, 6.08, 0.84], [7.24, 6.45, 0.61], [1.94, 4.2, 2.83], [8.68, 9.52, 8.71], [1.04, 9.12, 5.82], [5.99, 1.86, 7.32], [2.05, 10.2, 2.29], [4.09, 8.54, 6.19], [6.32, 2.0, 4.65], [8.72, 6.81, 8.23], [5.25, 8.63, 3.59], [10.72, 3.78, 1.39], [10.54, 2.61, 9.91], [1.29, 1.38, 0.85], [3.77, 4.69, 0.74], [1.54, 3.76, 10.43], [7.83, 0.32, 6.83], [10.33, 10.83, 2.18], [9.79, 7.39, 10.52], [0.23, 8.19, 8.2], [10.34, 5.26, 3.36], [1.16, 2.84, 7.75], [1.65, 1.21, 3.54], [3.81, 8.21, 1.36], [10.88, 5.29, 8.66], [1.92, 5.53, 7.1], [10.98, 6.77, 5.84]], "O": [[8.52, 8.76, 1.73], [10.92, 8.05, 1.8], [2.45, 1.38, 9.61], [4.52, 3.34, 3.06], [10.76, 2.72, 3.8], [4.04, 2.12, 0.59], [1.73, 10.87, 7.82], [6.35, 1.52, 2.09], [8.23, 2.26, 8.73], [4.12, 4.15, 7.58], [8.6, 5.89, 5.53], [5.85, 8.78, 8.49], [4.36, 0.64, 3.12], [10.06, 8.71, 3.92], [7.12, 8.86, 10.74], [6.41, 3.66, 0.8], [4.85, 2.69, 9.51], [3.26, 10.23, 4.77], [4.47, 6.68, 7.98], [6.68, 0.08, 9.37], [6.59, 7.34, 6.48], [5.67, 4.9, 10.09], [5.81, 10.57, 5.58], [1.49, 8.68, 10.99], [4.17, 5.99, 3.03], [2.64, 7.79, 3.97], [10.42, 10.66, 7.13], [8.27, 3.3, 2.69], [3.48, 1.66, 7.28], [3.38, 10.63, 0.13], [2.88, 5.85, 9.59], [2.04, 3.26, 5.25], [10.8, 4.28, 5.95]], "Si": [[0.41, 7.55, 0.42], [9.84, 3.64, 2.83], [9.37, 5.7, 9.36], [1.26, 3.96, 6.46], [7.07, 9.59, 9.27], [5.37, 1.97, 3.36], [4.89, 9.48, 4.94], [8.89, 2.71, 10.13], [8.21, 7.11, 6.56], [7.5, 2.48, 1.49], [2.35, 5.11, 10.96], [9.99, 9.26, 2.4], [0.59, 5.05, 2.14], [10.15, 5.51, 5.07], [0.79, 0.36, 2.18], [4.81, 3.5, 10.95], [2.67, 9.35, 0.95], [7.21, 1.16, 8.22], [3.35, 5.49, 8.03], [0.67, 9.75, 7.37], [0.44, 2.75, 0.27], [4.63, 2.63, 7.91], [2.58, 8.72, 5.28], [4.01, 7.64, 2.96], [1.36, 2.84, 3.83], [0.49, 6.49, 7.47], [2.88, 0.09, 3.43], [8.2, 7.77, 0.47], [6.46, 0.99, 5.89], [3.62, 4.56, 2.48], [0.48, 3.68, 9.08], [9.67, 8.14, 8.88], [5.25, 7.86, 7.22], [10.55, 8.36, 5.37], [8.89, 10.13, 7.07], [2.84, 1.14, 0.07], [7.05, 4.99, 10.94], [2.1, 1.39, 8.06]], "Sr": [[4.94, 7.16, 10.53], [6.02, 10.14, 1.72]]}}, "density": {"method": "The volume that VASP's r²SCAN+rVV10 gave after the learned potential's quench.", "known_error": "It was 4% from the measured density (root mean square) in 45 oxide glasses and dense films.", "g_per_cm3": 2.68}, "thermal_conductivity": {"method": "Calculated by the harmonic theory of Allen and Feldman, in r²SCAN+rVV10 without spin, by our plane-wave PAW DFT code. That relaxed the cell's atoms again at its volume, to 0.003 eV/Å, and found its force constants by perturbation theory, at 500 eV and Γ. They were interpolated to 4×4×4 wavevectors, with the long-ranged forces of the Born charges. A mode's diffusivity sums its couplings to the others by the heat flux, and we gave that sum's delta function a Gaussian's standard deviation of 1.6 meV, which is four spacings of the lower half of the modes. The modes have Bose–Einstein statistics, and the structure is frozen at every temperature. Anharmonicity, the long free paths of sound waves, any electrons' heat and a film's interfaces are left out.", "known_error": "It usually reads low, and it failed its check on films. For about 55 bulk oxide glasses at room temperature, it gave a median 0.8 of the measured value, and 0.65 to 1.1 for eight in ten. About a quarter of those were measured as diffusivities, which we multiplied by our own heat capacities. For 19 oxide and nitride films the median was 0.8 too, but that range was 0.5 to 1.6, and it predicted the changes between one laboratory's films no better than assuming none. In–Zn and In–Ga–Zn oxides read 0.45 to 0.75, and no oxide of Hf or Zr could be checked. Other temperatures are nearly unchecked, and the cold values can be much lower still, as Si₃N₄'s was at 100 K.", "at_300_k_w_per_m_k": 0.987, "along_x_y_and_z_at_300_k_w_per_m_k": [1.0, 1.02, 0.937], "by_temperature_w_per_m_k": {"100 K": 0.405, "150 K": 0.618, "200 K": 0.777, "250 K": 0.897, "300 K": 0.987, "400 K": 1.11, "500 K": 1.19, "600 K": 1.24}}, "dielectric_response": {"method": "Perturbation theory in r²SCAN+rVV10 by our DFT code, on a shifted 2×2×2 mesh, with the ions' part from the harmonic modes at Γ. One soft mode can dominate that part in a cell.", "known_error": "These weren't themselves checked against measurements. In 356 oxide cells both constants were a median 2% above those of a method in VASP, whose static constant erred by about 25% against measured oxides. That one was 1.6 to 1.8 times too high for five of nine films with much La or Zr, and only 0.4 to 0.6 of the four highest measured constants, those of Nb₂O₅, SrTa₂O₆, LaLuO₃ and a bismuth borate.", "electronic_dielectric_constant": 2.95, "static_dielectric_constant": 6.13, "mean_born_charges_e": {"N": -2.13, "O": -1.85, "Si": 3.15, "Sr": 2.47}}, "run_times": ["r²SCAN+rVV10 relaxation, perturbation theory with a field and Allen–Feldman sums in our DFT code (103 atoms): 407 s on 16 vCPUs (AMD EPYC)."]}